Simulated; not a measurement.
{"material": "amorphous SiO₂/largely crystalline HfO₂ with an oxide layer of Al", "family": "dipole layers between amorphous silica and largely crystalline hafnia", "design": {"dopant": "Al", "codopant": null, "share": 50}, "added_cations_1e14_per_cm2": {"Al": 7.26}, "method": "Learned potentials made this structure. NEP89 quenched the two films, and PET-MAD relaxed them, and then, with every mass set to 25 u, melted the middle of the stack at 5000 K, held it at 3200 K for 4.5 ps, cooled it to 1400 K in 9 ps and then to 100 K, and relaxed it. r²SCAN at 500 eV (PAW, Γ point, dipole correction) then relaxed it for up to 12 steps, towards 0.12 eV/Å. Atoms tagged 0 stayed where the potentials put them, and those tagged 2 moved as one body. The undoped stacks' and crystalline oxides' values were calculated beforehand in the DFT code, with the same PAW files. A threshold shift is the vacuum step of a blank, which is the same stack with a layer of HfO₂, less this stack's.", "check_against_measurements": "This method missed its check: for six elements, differences between mean shifts were 0.32 V off, where 0.25 was allowed and predicting no change gives 0.44. That supports a large change's direction, and not its size. The other quantities are unchecked. Measured with Al alone, in other stacks: +40 mV for each 10¹⁴/cm² (Suarez-Segovia et al., IEEE Electron Device Letters), and +0.12 V for 0.56 nm of its oxide (Zheng et al., IEEE Transactions on Electron Devices, 2022).", "limits": "There is no silicon channel, gate metal or fixed charge, and the layer was put at the interface by hand. The potentials have no explicit long-range electrostatics. PET-MAD's energies favour large dipoles more than r²SCAN's do, so it probably exaggerates differences between layers. The slab's free faces can set its gap. The melt's height is fixed by an assumed volume for each oxide, which the added thickness mostly repeats.", "note": "This is one small glass. Its step scatters from glass to glass by 0.6 to 1.2 V, depending on the layer, so only the mean of many is a prediction. A state's shares are as the DFT code divides it among the atoms, and another division would give other shares.", "zero_of_the_shifts": "The blank only adds HfO₂ to HfO₂, which should shift nothing, yet its vacuum step lies 0.26 ± 0.05 V from that of the stack with no layer, for an unknown cause. So the zero of these shifts is unsure by about that much, and those from the blank were mostly more negative than the measured ones.", "threshold_shift_of_all_cells_V": {"mean": 0.183, "standard_error": 0.08, "cells": 128, "mean_from_the_stack_with_no_layer": 0.448}, "r2SCAN": {"vacuum_step_hafnia_less_silica_eV": -2.933, "slab_gap_eV": 3.541, "highest_filled_state_shares": {"O": 0.96, "Si": 0.03, "Hf": 0.0, "Al": 0.0}, "lowest_empty_state_shares": {"O": 0.4, "Si": 0.0, "Hf": 0.6, "Al": 0.0}, "threshold_shift_V": 1.289, "largest_force_left_eV_per_angstrom": 0.102, "dopants": {"Al": {"effective_coordination_number": 4.1, "oxygen_bond_angstrom": 1.805, "share_of_its_oxygens_on_Si": 0.59, "share_of_its_oxygens_on_Hf": 0.52}}, "Si_O_Si_bridges": 38, "oxygens_on_one_Si": 20, "O_O_bonds": 0}, "structure_from_the_learned_potentials": {"cell_angstrom": [10.5, 10.5, 28.0], "elements": "O Si Si O O Si Si O O Si O O Si O O O O O Si O O O O O O O O O Si O O Si O O O Si Si O O O Si O O O Si O O Si O O Si Si Si O Si O O O O Si O O Si Si Si O Si Si O O O O O O Hf O Hf Hf O O O O Hf Hf O Hf O O O O O O Hf Hf O O Hf Hf O O Hf O O Hf Hf O O O O Hf Hf O O Hf O O Hf O O O O O Hf O O Hf O Hf O Hf O O O O Hf O O O Hf O O O O Hf Al O O O Al Al Al O O O Al O O Al O O Al O O Al", "tags": "01110100000101101000111101010101000000001111011110100011100101011101100111221122212122111222121122112212222111121121112212121211122222121122112111111111111111111111", "positions_angstrom": [[0.079, 10.281, 7.479], [0.514, 1.545, 12.653], [9.215, 6.322, 12.854], [0.917, 4.045, 9.722], [1.404, 2.57, 7.275], [7.067, 3.656, 8.815], [5.028, 10.358, 6.843], [2.867, 2.865, 5.165], [10.083, 4.404, 7.499], [9.795, 4.608, 5.887], [2.537, 8.238, 8.247], [2.945, 10.496, 10.529], [1.362, 2.436, 5.654], [0.664, 0.043, 12.005], [6.065, 9.719, 10.729], [9.0, 10.304, 5.32], [9.776, 5.715, 11.453], [5.268, 10.115, 8.422], [1.043, 3.939, 8.075], [8.203, 4.44, 5.536], [8.154, 9.398, 8.988], [6.4, 6.23, 11.046], [9.598, 0.938, 9.836], [0.7, 9.072, 9.842], [4.459, 1.349, 6.54], [2.284, 8.378, 11.872], [0.972, 0.906, 5.263], [6.101, 7.719, 8.942], [0.024, 10.211, 5.841], [1.66, 5.091, 12.205], [4.045, 9.175, 6.31], [6.11, 2.754, 11.48], [6.815, 3.069, 7.319], [0.403, 8.743, 5.32], [2.076, 5.134, 7.68], [9.358, 0.05, 8.531], [3.682, 5.298, 7.902], [0.218, 3.483, 5.127], [10.279, 6.094, 5.437], [7.656, 1.917, 5.2], [5.916, 6.222, 9.538], [8.422, 7.262, 15.587], [5.86, 3.95, 12.506], [6.769, 1.792, 14.76], [0.621, 7.326, 6.06], [4.37, 5.578, 9.368], [7.616, 2.045, 11.594], [6.512, 9.254, 9.247], [7.82, 5.634, 13.49], [2.228, 7.192, 5.85], [1.653, 9.664, 11.058], [4.264, 2.882, 6.011], [7.805, 0.562, 6.065], [8.265, 0.832, 7.61], [8.969, 2.216, 10.64], [5.968, 3.073, 9.881], [6.897, 5.249, 8.665], [6.435, 10.212, 6.061], [4.238, 3.925, 7.268], [0.791, 5.286, 10.853], [4.31, 6.599, 7.148], [1.25, 6.552, 9.95], [3.308, 7.849, 6.858], [5.462, 1.838, 15.639], [1.137, 7.788, 8.93], [8.508, 3.274, 9.494], [7.058, 3.302, 5.748], [1.627, 8.222, 15.344], [4.181, 10.091, 12.862], [5.545, 3.432, 5.131], [0.199, 7.421, 7.645], [8.583, 3.559, 15.539], [9.679, 7.095, 19.235], [3.971, 5.639, 17.337], [4.248, 3.643, 21.348], [0.366, 3.646, 22.822], [5.618, 8.822, 18.802], [3.607, 8.197, 13.286], [5.664, 5.398, 20.865], [3.134, 5.393, 21.059], [2.808, 0.142, 22.87], [4.958, 6.824, 13.273], [6.912, 1.892, 22.448], [0.453, 5.386, 18.779], [8.385, 5.394, 21.06], [6.913, 8.892, 22.448], [7.48, 1.674, 17.775], [1.661, 3.879, 18.25], [10.008, 1.85, 17.196], [8.057, 7.142, 22.872], [5.617, 3.646, 22.82], [5.661, 1.896, 20.862], [3.126, 3.833, 16.796], [1.663, 8.891, 22.449], [9.092, 7.909, 13.052], [9.749, 3.673, 19.199], [1.663, 5.392, 22.45], [4.249, 7.143, 21.349], [6.81, 7.067, 18.933], [10.223, 2.562, 11.608], [1.662, 1.892, 22.448], [0.367, 0.146, 22.821], [4.388, 3.607, 19.154], [9.5, 3.643, 21.348], [9.499, 7.145, 21.348], [0.366, 7.148, 22.824], [0.412, 1.897, 20.864], [10.005, 1.605, 13.907], [9.932, 0.136, 19.183], [8.341, 7.203, 17.624], [5.7, 5.346, 18.649], [3.135, 8.892, 21.06], [1.781, 6.957, 19.061], [8.411, 3.586, 17.625], [8.058, 0.142, 22.87], [2.863, 9.329, 15.094], [8.749, 0.094, 17.387], [2.597, 1.844, 17.222], [2.807, 7.14, 22.872], [3.134, 1.895, 21.059], [7.243, 5.358, 17.13], [8.384, 8.894, 21.06], [3.345, 10.477, 16.763], [2.809, 3.642, 22.873], [9.71, 5.453, 17.148], [9.498, 0.144, 21.347], [4.745, 0.204, 19.235], [5.626, 2.049, 18.673], [4.415, 7.121, 19.287], [4.248, 0.144, 21.347], [5.616, 0.147, 22.82], [0.414, 5.398, 20.865], [8.385, 1.894, 21.058], [5.616, 7.146, 22.823], [0.653, 8.731, 18.751], [0.413, 8.896, 20.864], [4.13, 8.688, 17.428], [0.302, 8.909, 14.916], [6.913, 5.392, 22.449], [5.663, 8.896, 20.865], [1.839, 10.304, 18.241], [7.29, 9.225, 17.802], [8.059, 3.642, 22.872], [0.896, 1.789, 18.552], [8.544, 1.823, 14.774], [9.762, 8.785, 17.363], [4.864, 1.689, 11.804], [1.752, 7.783, 16.89], [4.589, 10.499, 11.119], [3.642, 1.32, 13.156], [1.477, 5.35, 13.927], [5.171, 3.128, 16.65], [2.045, 1.944, 12.996], [6.895, 3.708, 19.006], [8.701, 5.393, 15.248], [2.194, 4.391, 15.214], [4.074, 1.579, 14.835], [6.157, 5.676, 12.646], [10.182, 5.654, 14.115], [2.158, 7.018, 14.359], [9.11, 8.7, 14.658], [8.581, 10.391, 15.375], [5.258, 0.677, 16.826], [3.194, 7.159, 17.92]]}, "structure_after_r2SCAN": {"cell_angstrom": [10.5, 10.5, 28.0], "elements": "O Si Si O O Si Si O O Si O O Si O O O O O Si O O O O O O O O O Si O O Si O O O Si Si O O O Si O O O Si O O Si O O Si Si Si O Si O O O O Si O O Si Si Si O Si Si O O O O O O Hf O Hf Hf O O O O Hf Hf O Hf O O O O O O Hf Hf O O Hf Hf O O Hf O O Hf Hf O O O O Hf Hf O O Hf O O Hf O O O O O Hf O O Hf O Hf O Hf O O O O Hf O O O Hf O O O O Hf Al O O O Al Al Al O O O Al O O Al O O Al O O Al", "tags": "01110100000101101000111101010101000000001111011110100011100101011101100111221122212122111222121122112212222111121121112212121211122222121122112111111111111111111111", "positions_angstrom": [[0.079, 10.281, 7.479], [0.557, 1.418, 12.566], [9.22, 6.02, 12.74], [0.95, 3.932, 9.699], [1.404, 2.57, 7.275], [7.098, 3.668, 8.792], [5.028, 10.358, 6.843], [2.867, 2.865, 5.165], [10.083, 4.404, 7.499], [9.795, 4.608, 5.887], [2.537, 8.238, 8.247], [3.003, 10.438, 10.417], [1.362, 2.436, 5.654], [0.768, -0.052, 11.91], [6.086, 9.661, 10.731], [9.0, 10.304, 5.32], [9.769, 5.463, 11.33], [5.268, 10.115, 8.422], [1.043, 3.939, 8.075], [8.203, 4.44, 5.536], [8.163, 9.395, 8.987], [6.44, 6.188, 10.998], [9.604, 0.93, 9.836], [0.713, 9.005, 9.83], [4.459, 1.349, 6.54], [2.424, 8.306, 11.762], [0.972, 0.906, 5.263], [6.11, 7.712, 8.912], [0.024, 10.211, 5.841], [1.707, 4.978, 12.093], [4.045, 9.175, 6.31], [6.095, 2.725, 11.415], [6.815, 3.069, 7.319], [0.403, 8.743, 5.32], [2.076, 5.134, 7.68], [9.358, 0.05, 8.531], [3.682, 5.298, 7.902], [0.218, 3.483, 5.127], [10.279, 6.094, 5.437], [7.656, 1.917, 5.2], [5.935, 6.213, 9.492], [8.509, 6.869, 15.414], [5.764, 3.89, 12.454], [6.806, 1.39, 14.474], [0.621, 7.326, 6.06], [4.387, 5.576, 9.364], [7.602, 2.026, 11.564], [6.525, 9.24, 9.23], [7.811, 5.329, 13.352], [2.228, 7.192, 5.85], [1.746, 9.586, 10.963], [4.264, 2.882, 6.011], [7.805, 0.562, 6.065], [8.265, 0.832, 7.61], [8.97, 2.203, 10.631], [5.981, 3.09, 9.837], [6.928, 5.258, 8.622], [6.435, 10.212, 6.061], [4.238, 3.925, 7.268], [0.813, 5.18, 10.773], [4.31, 6.599, 7.148], [1.238, 6.48, 9.912], [3.308, 7.849, 6.858], [5.562, 1.599, 15.409], [1.146, 7.736, 8.912], [8.525, 3.279, 9.499], [7.058, 3.302, 5.748], [1.72, 7.964, 15.197], [4.168, 10.112, 12.852], [5.545, 3.432, 5.131], [0.199, 7.421, 7.645], [8.661, 3.063, 15.302], [9.892, 6.545, 19.016], [4.068, 5.029, 17.019], [4.45, 3.023, 21.099], [0.568, 3.026, 22.574], [5.824, 8.145, 18.566], [3.696, 8.147, 13.209], [5.866, 4.778, 20.616], [3.336, 4.773, 20.811], [3.01, -0.478, 22.622], [5.07, 6.798, 13.268], [7.114, 1.272, 22.2], [0.672, 4.796, 18.554], [8.587, 4.773, 20.812], [7.115, 8.271, 22.2], [7.625, 1.12, 17.528], [1.86, 3.328, 17.932], [10.14, 1.312, 16.96], [8.259, 6.521, 22.623], [5.819, 3.026, 22.572], [5.863, 1.276, 20.614], [3.216, 3.256, 16.332], [1.865, 8.27, 22.201], [9.098, 7.607, 12.894], [10.013, 3.012, 18.959], [1.864, 4.772, 22.202], [4.451, 6.523, 21.101], [6.974, 6.406, 18.63], [10.211, 2.499, 11.638], [1.864, 1.272, 22.2], [0.569, -0.474, 22.573], [4.608, 3.025, 18.974], [9.702, 3.023, 21.1], [9.701, 6.524, 21.1], [0.568, 6.527, 22.576], [0.614, 1.276, 20.616], [10.077, 1.224, 13.811], [10.049, -0.43, 18.961], [8.542, 6.649, 17.398], [5.824, 4.705, 18.263], [3.337, 8.272, 20.812], [1.969, 6.356, 18.762], [8.639, 3.036, 17.356], [8.26, -0.479, 22.622], [2.948, 9.093, 15.05], [8.897, -0.435, 17.175], [2.68, 1.275, 16.95], [3.009, 6.52, 22.624], [3.336, 1.274, 20.81], [7.417, 4.845, 16.684], [8.586, 8.273, 20.812], [3.524, 9.905, 16.9], [3.01, 3.022, 22.625], [9.848, 4.9, 17.028], [9.7, -0.476, 21.098], [4.866, -0.409, 18.86], [5.825, 1.502, 18.415], [4.585, 6.455, 19.023], [4.45, -0.477, 21.099], [5.818, -0.473, 22.572], [0.616, 4.777, 20.617], [8.587, 1.274, 20.81], [5.818, 6.526, 22.575], [0.811, 8.175, 18.524], [0.615, 8.276, 20.616], [4.389, 8.029, 17.16], [0.365, 8.585, 14.769], [7.115, 4.772, 22.201], [5.865, 8.276, 20.617], [2.012, 9.822, 18.299], [7.464, 8.687, 17.648], [8.26, 3.022, 22.624], [1.026, 1.314, 18.33], [8.565, 1.349, 14.551], [9.916, 8.256, 17.148], [4.863, 1.649, 11.687], [1.925, 7.487, 16.736], [4.612, 10.46, 11.06], [3.662, 1.367, 13.044], [1.475, 5.155, 13.792], [5.456, 2.76, 16.595], [2.048, 1.922, 12.916], [7.136, 3.202, 18.716], [8.561, 4.923, 15.04], [2.124, 4.129, 15.049], [4.173, 1.968, 14.634], [6.146, 5.591, 12.563], [10.165, 5.326, 13.984], [2.249, 6.795, 14.193], [9.173, 8.324, 14.492], [8.604, 9.96, 15.171], [5.26, 0.329, 16.436], [3.373, 6.565, 17.635]]}, "run_times": ["melt and quench of 2 cells with the learned potential PET-MAD, 64 runs (164 atoms): 2,243 to 5,578 s each on 4 vCPUs (AMD EPYC, Intel Xeon).", "r²SCAN relaxation, 128 runs (164 atoms): 92 to 671 s each on 16 vCPUs (AMD EPYC, Intel Xeon).", "HSE06 single point, 4 runs (164 atoms): 344 to 856 s each on 16 vCPUs (AMD EPYC, Intel Xeon)."]}